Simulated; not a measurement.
{"material": "ZrO2 with In on 6.25% of the cation sites and compensating vacancies on 1.56% of the O sites, as a (001) film at 0% biaxial strain", "series": ["ZrO2 with 2 X on cation sites and 1 anion vacancy, in a cell of 32 formula units, as a (001) film at 0% strain: the element X changes", "Fluorite oxides with 2 In on cation sites and 1 anion vacancy, in a cell of 32 formula units, as a (001) film at 0% strain: the host changes", "ZrO2 with 2 In on cation sites and 1 anion vacancy, in a cell of 32 formula units, as a (001) film: the strain changes"], "method": "Plane-wave PAW DFT in our DFT code, with static nuclei, in a neutral periodic cell of 32 formula units, Zr30In2O63. Structures were searched with the learned potential PET-MAD, which also proposed the steps, and relaxed on r²SCAN+rVV10's forces at the k-point (¼, ¼, ¼). Values in r²SCAN, PBEsol and LDA are each relaxed again in that functional, on its own lattice, and HSE06's are single points on the r²SCAN+rVV10 structures. Energies, gaps and charges are taken on four k-points that include Γ, after a search for lower electronic states, which also tries spin in the main method, and in the others if the gap is narrow. A gap is between the last filled and the first empty level there, a defect's included. The smooth cutoff is centred at 570 eV, or 510 eV in HSE06. The film is a bulk cell with no surfaces, whose plane is held at this strain from the same composition's stress-free polar phase (positive is tensile). It can stretch and shear out of that plane. The polar phase's long axis is a, its polar and spacer layers alternate along b, and its polar axis is c. Space groups are those of the pure oxides. The starting state was tested for a plateau by relaxing its atoms further, towards 0.001 eV/Å, and then its cell if they moved, and any fall of over 0.5 meV per formula unit was kept. The reversed states and any minimum on a route weren't tested so. The cations are in one fixed quasi-random arrangement. Coordinations are Hoppe's effective ones, with their weighted bond lengths. The dopants' and vacancies' sites aren't searched again in the reversed state, so it can differ in energy. Uniform reversal is a climbing elastic band on which the rows of anions along c are held in step, as is the ions' net shift along a and b. The atoms are otherwise free. A barrier is its top over the starting state. That top wasn't tested for a second unstable direction, so a lower way may lie beside it. The polarisation is half the charge that a reversal moves along c, by Berry phases. Those phases, and the images' and the reversed state's energies, are at (¼, ¼, ¼). The steepest slope is the field along c at which the band's own path would run downhill throughout. Nothing is relaxed in a field, so it only estimates the intrinsic coercive field. Real films switch by nuclei and moving walls, at lower fields. The free path holds no atoms, and its barrier depends on the cell's size. It was searched with PET-MAD, on which its way between the saddles rests. The other methods have only the saddle that is highest in the main one.", "known_errors": ["The checks against measurements give mean differences, for r²SCAN+rVV10 unless another method is named. Our marks were set beforehand. A value's is in brackets, and changes between compositions or stresses have to be within 50% of their size, with 80% going the right way.", "The polarisation by the tetragonal route, against spontaneous ones inferred from Y-doped HfO2 films: 12% off on 3 values (mark 20%). This met our marks.", "That polarisation, against √3 times the remanent one of (111) HfO2 films with Ce, Y or Zr: 2.1 times as large on 5 values (mark 20%); the changes are 46% off; 2 of 2 go the right way. This missed our marks. A remanent value counts only the part of a film that is polar and switches.", "The steepest slope of a uniform reversal's energy against its polarisation, on the route where it's least, against the coercive fields along c of (111) HfO2 films with Ce, Y or Zr: 7.7 times as large on 5 values (mark 50%). This missed our marks. Films switch by nuclei and moving walls.", "Barriers have no measured values. Other dopants weren't checked, nor the effects of vacancies or strain.", "VASP's r²SCAN+rVV10 differs by 4% on 22 barriers (of 74 meV per formula unit on average).", "In undoped crystals, on 24 barriers (of 106 meV per formula unit on average), the differences from the RPA are 5% for r²SCAN+rVV10, 7% for r²SCAN, 5% for PBEsol, 9% for LDA and 12% for HSE06.", "The free path is searched twice, the second time harder, and the lower sound one is kept. ", "Our DFT code warns that the Berry phases' mesh is coarse, but 2×2×4 k-points changed 15 polarisations by 0.3% at most.", "Another quasi-random arrangement of the dopants changed 48 uniform barriers by 11% on average, and 37 meV per formula unit at most."], "starting_state": {"r²SCAN+rVV10": {"a_b_c_A": [5.269, 5.069, 5.1], "angles_deg": [90.2, 89.9, 90.0], "volume_per_cation_site_A3": 34.05, "by_element": {"In": {"coordination": 6.2, "bond_A": 2.185, "bader_charge_e": 2.0}, "Zr": {"coordination": 6.7, "bond_A": 2.144, "bader_charge_e": 2.69}, "O": {"coordination": 3.4, "bond_A": 2.145, "bader_charge_e": -1.34}}, "mean_anion_shifts_from_fluorite_A": {"tetragonal_along_a": 0.342, "polar_along_c": 0.267, "antipolar_along_c": 0.263}, "mean_stress_in_the_plane_GPa": 0.0}, "gap_eV": {"r²SCAN+rVV10": 3.85, "HSE06": 4.96}}, "uniform_reversal": {"by the tetragonal structure": {"motion": "The threefold oxygens go back through their fluorite sites, and the same layers end polar.", "barrier_meV_per_formula_unit": {"r²SCAN+rVV10": 31.8, "r²SCAN": 31.8, "PBEsol": 32.0, "LDA": 29.0, "HSE06": 31.9}, "polarisation_uC_per_cm2": {"r²SCAN+rVV10": 49.5, "r²SCAN": 47.7, "PBEsol": 50.2, "LDA": 51.9}, "steepest_slope_as_a_field_there_and_back_MV_per_cm": {"r²SCAN+rVV10": [8.1, 8.8], "r²SCAN": [7.8, 8.7], "PBEsol": [8.1, 8.9], "LDA": [8.2, 8.4]}, "reversed_state's_energy_meV_per_formula_unit": {"r²SCAN+rVV10": 0.7, "r²SCAN": 1.0, "PBEsol": 1.2}, "r²SCAN+rVV10": {"tetragonal_minimum": "yes", "anions'_mean_travel_against_the_cations_A": 0.542, "effective_charge_of_an_anion_over_that_travel_e": -1.97, "images": {"charge_switched_uC_per_cm2": [0.0, 6.4, 12.9, 19.8, 26.7, 36.7, 47.8, 60.6, 72.1, 78.6, 85.8, 92.5, 99.1], "energy_meV_per_formula_unit": [0.0, 5.1, 16.1, 25.7, 28.7, 23.7, 18.7, 24.9, 32.0, 29.2, 18.6, 6.4, 0.7], "largest_force_left_eV_per_A": 0.04}}, "top": {"r²SCAN+rVV10": {"a_b_c_A": [5.269, 5.069, 5.105], "angles_deg": [89.8, 90.0, 90.0], "volume_per_cation_site_A3": 34.09, "by_element": {"In": {"coordination": 5.9, "bond_A": 2.19, "bader_charge_e": 2.0}, "Zr": {"coordination": 6.3, "bond_A": 2.136, "bader_charge_e": 2.69}, "O": {"coordination": 3.2, "bond_A": 2.138, "bader_charge_e": -1.34}}, "mean_anion_shifts_from_fluorite_A": {"tetragonal_along_a": 0.3, "polar_along_c": -0.12, "antipolar_along_c": -0.093}, "mean_stress_in_the_plane_GPa": 0.1}, "gap_eV": {"r²SCAN+rVV10": 3.92, "HSE06": 4.99}}}, "with the layers changing roles": {"motion": "The spacer layers turn polar as the polar ones turn into spacers. Halfway is the Pbcn structure, or the tetragonal one where the antipolar shift vanishes.", "barrier_meV_per_formula_unit": {"r²SCAN+rVV10": 36.2, "r²SCAN": 35.5, "PBEsol": 36.6, "LDA": 34.9, "HSE06": 35.9}, "polarisation_uC_per_cm2": {"r²SCAN+rVV10": 49.7, "r²SCAN": 47.8, "PBEsol": 50.3, "LDA": 52.1}, "steepest_slope_as_a_field_there_and_back_MV_per_cm": {"r²SCAN+rVV10": [8.0, 7.7], "r²SCAN": [7.8, 7.5], "PBEsol": [7.9, 7.5], "LDA": [7.9, 7.3]}, "reversed_state's_energy_meV_per_formula_unit": {"r²SCAN+rVV10": 9.4, "r²SCAN": 9.3, "PBEsol": 10.5, "LDA": 11.6}, "antipolar_shift_near_halfway_A": {"r²SCAN+rVV10": 0.0, "r²SCAN": 0.0, "PBEsol": 0.01, "LDA": 0.01}, "r²SCAN+rVV10": {"anions'_mean_travel_against_the_cations_A": 0.546, "effective_charge_of_an_anion_over_that_travel_e": -1.97, "images": {"charge_switched_uC_per_cm2": [0.0, 11.2, 26.3, 33.0, 41.8, 48.4, 49.8, 53.7, 58.0, 65.3, 74.4, 88.2, 99.4], "energy_meV_per_formula_unit": [0.0, 13.2, 29.6, 27.7, 22.4, 20.7, 20.9, 21.8, 24.7, 31.6, 36.3, 22.7, 9.4], "largest_force_left_eV_per_A": 0.03}}, "top": {"r²SCAN+rVV10": {"a_b_c_A": [5.269, 5.069, 5.103], "angles_deg": [89.6, 90.3, 90.0], "volume_per_cation_site_A3": 34.08, "by_element": {"In": {"coordination": 6.0, "bond_A": 2.187, "bader_charge_e": 2.01}, "Zr": {"coordination": 6.3, "bond_A": 2.134, "bader_charge_e": 2.69}, "O": {"coordination": 3.2, "bond_A": 2.137, "bader_charge_e": -1.34}}, "mean_anion_shifts_from_fluorite_A": {"tetragonal_along_a": 0.304, "polar_along_c": -0.133, "antipolar_along_c": 0.11}, "mean_stress_in_the_plane_GPa": -0.3}, "gap_eV": {"r²SCAN+rVV10": 4.04, "HSE06": 5.12}}}, "across the cation planes": {"motion": "The threefold oxygens go on through a plane of cations, by the Pbcm structure. That moves charge the opposite way to the other two routes.", "barrier_meV_per_formula_unit": {"r²SCAN+rVV10": 147.0, "r²SCAN": 157.1, "PBEsol": 148.9, "LDA": 148.7, "HSE06": 176.0}, "polarisation_uC_per_cm2": {"r²SCAN+rVV10": 67.2, "r²SCAN": 68.4, "PBEsol": 66.9, "LDA": 67.1}, "steepest_slope_as_a_field_there_and_back_MV_per_cm": {"r²SCAN+rVV10": [16.6, 14.5], "r²SCAN": [17.2, 15.1], "PBEsol": [16.9, 14.8], "LDA": [17.4, 15.2]}, "reversed_state's_energy_meV_per_formula_unit": {"r²SCAN+rVV10": 11.1, "r²SCAN": 10.9, "PBEsol": 10.8, "LDA": 11.9}, "r²SCAN+rVV10": {"anions'_mean_travel_against_the_cations_A": 0.718, "effective_charge_of_an_anion_over_that_travel_e": -2.02, "images": {"charge_switched_uC_per_cm2": [0.0, 7.8, 18.6, 32.3, 48.9, 67.0, 85.2, 101.8, 115.9, 126.7, 134.3], "energy_meV_per_formula_unit": [0.0, 8.1, 38.7, 85.8, 128.7, 147.0, 129.0, 86.7, 43.8, 18.1, 11.1], "largest_force_left_eV_per_A": 0.07}}, "top": {"r²SCAN+rVV10": {"a_b_c_A": [5.269, 5.069, 5.007], "angles_deg": [89.6, 89.8, 90.0], "volume_per_cation_site_A3": 33.44, "by_element": {"In": {"coordination": 5.9, "bond_A": 2.165, "bader_charge_e": 2.0}, "Zr": {"coordination": 6.1, "bond_A": 2.127, "bader_charge_e": 2.67}, "O": {"coordination": 3.1, "bond_A": 2.118, "bader_charge_e": -1.34}}, "mean_anion_shifts_from_fluorite_A": {"tetragonal_along_a": 0.348, "polar_along_c": 0.613, "antipolar_along_c": 0.612}, "mean_stress_in_the_plane_GPa": 0.6}, "gap_eV": {"r²SCAN+rVV10": 3.82, "HSE06": 4.86}}}}, "easiest_uniform_route": {"r²SCAN+rVV10": "by the tetragonal structure", "r²SCAN": "by the tetragonal structure", "PBEsol": "by the tetragonal structure", "LDA": "by the tetragonal structure", "HSE06": "by the tetragonal structure"}, "lowest_free_path_found": {"search": "PET-MAD relaxed 14 paths, towards 3 reversed states. The one that was kept, by its r²SCAN+rVV10 top, began as the route by the tetragonal structure, taken as a moving front. It has 2 high summits in PET-MAD, of which r²SCAN+rVV10 refined 1.", "barrier_meV_per_formula_unit": {"r²SCAN+rVV10": 30.7, "r²SCAN": 30.8, "PBEsol": 30.6, "LDA": 27.4, "HSE06": 31.0}, "note": "Its rows of oxygen are in step at its top, as at a saddle of uniform reversal, though a single atom can lead the motion there.", "r²SCAN+rVV10": {"barrier_eV_per_cell": 0.98, "rows_of_oxygen_at_the_top": {"under a fifth of the way": 0, "on their way": 8, "over four fifths of the way": 0}}, "top": {"r²SCAN+rVV10": {"a_b_c_A": [5.269, 5.069, 5.104], "angles_deg": [89.6, 90.1, 90.0], "volume_per_cation_site_A3": 34.08, "by_element": {"In": {"coordination": 5.9, "bond_A": 2.191, "bader_charge_e": 2.0}, "Zr": {"coordination": 6.3, "bond_A": 2.137, "bader_charge_e": 2.69}, "O": {"coordination": 3.2, "bond_A": 2.139, "bader_charge_e": -1.34}}, "mean_anion_shifts_from_fluorite_A": {"tetragonal_along_a": 0.3, "polar_along_c": -0.123, "antipolar_along_c": -0.094}, "mean_stress_in_the_plane_GPa": 0.2}, "gap_eV": {"r²SCAN+rVV10": 3.94, "HSE06": 5.01}}}, "changes": {"from": "ZrO2 with In on 6.25% of the cation sites and compensating vacancies on 1.56% of the O sites, stress-free", "the barrier to uniform reversal by the tetragonal structure, in meV per formula unit": {"r²SCAN+rVV10": 1.8, "r²SCAN": 1.6, "PBEsol": 2.1, "HSE06": 1.6, "methods_agree_on_the_sign": "too close to tell"}, "the barrier to uniform reversal with the layers changing roles, in meV per formula unit": {"r²SCAN+rVV10": 0.8, "r²SCAN": 0.7, "PBEsol": 0.9, "HSE06": 0.4, "methods_agree_on_the_sign": "too close to tell"}, "the barrier to uniform reversal across the cation planes, in meV per formula unit": {"r²SCAN+rVV10": 1.5, "r²SCAN": 1.8, "PBEsol": 1.5, "LDA": 1.5, "HSE06": 1.7, "methods_agree_on_the_sign": "too close to tell"}, "the barrier on the lowest free path found, in meV per formula unit": {"r²SCAN+rVV10": 1.8, "r²SCAN": 1.5, "PBEsol": 1.9, "LDA": 2.9, "HSE06": 1.5, "methods_agree_on_the_sign": "too close to tell"}, "the polarisation that reverses by the tetragonal structure, in μC/cm²": {"r²SCAN+rVV10": 0.0, "r²SCAN": 0.0, "PBEsol": 0.0, "LDA": 0.0, "methods_agree_on_the_sign": "too close to tell"}, "the polarisation that reverses across the cation planes, in μC/cm²": {"r²SCAN+rVV10": 0.0, "r²SCAN": 0.0, "PBEsol": -0.1, "LDA": -0.1, "methods_agree_on_the_sign": "too close to tell"}}, "r²SCAN+rVV10_structure_at_the_top_by_the_tetragonal_structure": {"cell_A": [[10.538, 0.0, 0.0], [0.0, 10.138, 0.0], [-0.003, 0.035, 10.209]], "fractional_positions": {"In": "0.9878 0.0121 0.0165; 0.2520 0.5084 0.2701", "Zr": "0.9930 0.0063 0.5275; 0.0040 0.2451 0.2752; 0.0072 0.2485 0.7741; 0.9935 0.5027 0.0239; 0.9920 0.5004 0.5270; 0.9948 0.7380 0.2864; 0.0089 0.7470 0.7779; 0.2609 0.0069 0.2798; 0.2527 0.0040 0.7747; 0.2424 0.2449 0.0267; 0.2440 0.2536 0.5197; 0.2547 0.4976 0.7711; 0.2591 0.7408 0.0124; 0.2442 0.7455 0.5194; 0.4877 0.0021 0.0270; 0.4911 0.0028 0.5289; 0.5080 0.2449 0.2813; 0.5078 0.2462 0.7744; 0.4947 0.4982 0.0242; 0.4928 0.5015 0.5236; 0.5099 0.7430 0.2767; 0.5100 0.7411 0.7749; 0.7596 0.0014 0.2749; 0.7551 0.0023 0.7768; 0.7393 0.2423 0.0285; 0.7434 0.2457 0.5266; 0.7560 0.4991 0.2727; 0.7589 0.5031 0.7780; 0.7466 0.7485 0.0262; 0.7443 0.7486 0.5276", "O": "0.1417 0.1042 0.1453; 0.1050 0.1163 0.3961; 0.1477 0.1212 0.6445; 0.1050 0.1202 0.8911; 0.0847 0.3589 0.1263; 0.1556 0.3622 0.3789; 0.0932 0.3683 0.6333; 0.1636 0.3601 0.8796; 0.1405 0.6528 0.1497; 0.0985 0.6203 0.4071; 0.1502 0.6222 0.6501; 0.1092 0.6158 0.8985; 0.1583 0.8572 0.3595; 0.0880 0.8650 0.6308; 0.1563 0.8651 0.8921; 0.3941 0.1349 0.1522; 0.3567 0.1313 0.4046; 0.3971 0.1286 0.6547; 0.3508 0.1254 0.9029; 0.3347 0.3941 0.1229; 0.4106 0.3796 0.3874; 0.3417 0.3853 0.6320; 0.4128 0.3817 0.8807; 0.4052 0.6414 0.1359; 0.3566 0.6349 0.3940; 0.3983 0.6343 0.6423; 0.3598 0.6241 0.8895; 0.3239 0.8939 0.1240; 0.4140 0.8893 0.3760; 0.3330 0.8902 0.6246; 0.4084 0.8780 0.8818; 0.6429 0.1126 0.1493; 0.6055 0.1120 0.3992; 0.6464 0.1164 0.6481; 0.5997 0.1144 0.8995; 0.5872 0.3597 0.1323; 0.6627 0.3567 0.3774; 0.5894 0.3599 0.6277; 0.6633 0.3609 0.8796; 0.6503 0.6179 0.1471; 0.6051 0.6118 0.3965; 0.6487 0.6168 0.6483; 0.6081 0.6151 0.8977; 0.5919 0.8633 0.1296; 0.6652 0.8559 0.3761; 0.5871 0.8599 0.6293; 0.6611 0.8600 0.8807; 0.8873 0.1350 0.1478; 0.8536 0.1318 0.3958; 0.8973 0.1369 0.6437; 0.8488 0.1411 0.8901; 0.8352 0.3876 0.1244; 0.9098 0.3875 0.3788; 0.8380 0.3893 0.6286; 0.9167 0.3957 0.8737; 0.8967 0.6235 0.1526; 0.8526 0.6322 0.3980; 0.8987 0.6346 0.6494; 0.8568 0.6345 0.9012; 0.8641 0.8754 0.1387; 0.9107 0.8871 0.3866; 0.8354 0.8923 0.6284; 0.9068 0.8877 0.8761"}}, "run_times": ["tighter r²SCAN+rVV10 relaxations of the phases in our DFT code, 6 runs (95 atoms): 50 to 117 s each on 8 vCPUs (AMD EPYC 9755, Intel Xeon).", "one route's r²SCAN+rVV10 relaxations and elastic bands in our DFT code, with starts and steps from PET-MAD, 3 runs (95 atoms): 748 to 829 s each on 8 vCPUs (AMD EPYC 9755).", "a search for paths with PET-MAD, and its r²SCAN+rVV10 saddles in our DFT code, 2 runs (95 atoms): 921 to 1,686 s each on 16 vCPUs (AMD EPYC 9755, Intel Xeon 6975P-C).", "r²SCAN+rVV10 single points in our DFT code, with a search for lower electronic states and Bader charges (95 atoms): 1,443 s on 8 vCPUs (AMD EPYC 9755).", "the phases, bands and saddle relaxed again in r²SCAN, in our DFT code, with steps from PET-MAD (95 atoms): 1,678 s on 8 vCPUs (AMD EPYC 9755).", "tighter r²SCAN relaxations of the phases in our DFT code (95 atoms): 335 s on 8 vCPUs (AMD EPYC 9755).", "r²SCAN single points in our DFT code, with a search for lower electronic states (95 atoms): 918 s on 8 vCPUs (AMD EPYC 9755).", "the phases, bands and saddle relaxed again in PBEsol, in our DFT code, with steps from PET-MAD (95 atoms): 1,046 s on 8 vCPUs (AMD EPYC 9755).", "tighter PBEsol relaxations of the phases in our DFT code (95 atoms): 189 s on 8 vCPUs (AMD EPYC 9755).", "PBEsol single points in our DFT code, with a search for lower electronic states (95 atoms): 225 s on 8 vCPUs (AMD EPYC 9755).", "the phases, bands and saddle relaxed again in LDA, in our DFT code, with steps from PET-MAD (95 atoms): 1,145 s on 8 vCPUs (AMD EPYC 9755).", "tighter LDA relaxations of the phases in our DFT code (95 atoms): 149 s on 8 vCPUs (AMD EPYC 9755).", "LDA single points in our DFT code, with a search for lower electronic states (95 atoms): 140 s on 8 vCPUs (AMD EPYC 9755).", "HSE06 single points in our DFT code, with a search for lower electronic states (95 atoms): 57 s on one H100.", "r²SCAN+rVV10 single points in our DFT code, with a search for lower electronic states and Berry phases (95 atoms): 1,662 s on 8 vCPUs (AMD EPYC 9755).", "r²SCAN single points in our DFT code, with a search for lower electronic states and Berry phases (95 atoms): 2,304 s on 8 vCPUs (AMD EPYC 9755).", "PBEsol single points in our DFT code, with a search for lower electronic states and Berry phases (95 atoms): 601 s on 8 vCPUs (AMD EPYC 9755).", "LDA single points in our DFT code, with a search for lower electronic states and Berry phases (95 atoms): 407 s on 8 vCPUs (AMD EPYC 9755)."]}